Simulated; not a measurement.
{"material": "HfNI on phosphorene", "family": "stacked monolayers of unlike semiconductors", "design": {"first": "phosphorene", "second": "HfNI"}, "what": "The band offsets of one monolayer on another. The barrier for an electron is the second sheet's conduction edge less the first's, and for a hole the first's valence edge less the second's. Where a sheet's two faces are of different elements, the one named last faces the other sheet. A polar sheet's free structure may be given either way up. No sheet's stability was tested. Structures are Cartesian, in Å.", "method": "Each free sheet is relaxed in r²SCAN+rVV10 within its structure type, after a rough relaxation in PBEsol. Its band edges against the vacuum are HSE06's, with r²SCAN's shift by spin–orbit coupling. A slightly strained common cell, relaxed in r²SCAN+rVV10, adds the dipole that joining makes. It stands for a twisted or incommensurate stack, on which the spacing and binding depend. The sheets' mixing of states and screening of each other are left out, as are excitons, and an alloy is one ordered cell. All is in VASP, without spin polarisation.", "check_against_measurements": {"summary": "No barrier for electrons was scored against a measurement in this family. Five between dichalcogenides of Mo, W or Pt were missed by 0.07 eV on average (Baranowski 2017, Li 2021, Catanzaro 2023, Zhao 2024, Zhang 2025). The one that was found for another sheet, from MoS₂ into BN, is converted from two measurements for holes that disagree (Xing 2020, Huberich 2026), and the calculation is 1.3 eV under their mean. The barrier for holes failed its check, mostly through doubtful measurements that it missed by up to 2.8 eV, as from WSe₂ into SnS₂ (Zribi 2019). It was 0.4 to 0.5 eV too small into BN from three dichalcogenides (Ulstrup 2019, Sushko 2020, Magorrian 2022), and 0.4 too large from MoSe₂ into PbI₂ (Xiao 2020). From WS₂ into GaS it is 0.97 eV, against 0.58 for stoichiometric GaS and 0.92 for a sulphur-poor film (Lu 2021). The least change below is a guess from those misses. No binding energy was checked.", "properties": {"barrier for electrons": {"bar": "unchecked", "least_change_taken_as_resolved": "0.6 eV"}}, "failed": {"barrier for holes": "an error in a change of 1.12 eV, against a bar of 0.35 and 1.07 for predicting no change, mostly through three doubtful measurements among nine"}}, "caution": "Some of these results are doubtful; see the notes after them.", "first": {"name": "phosphorene", "formula": "P", "structure_type": "puckered, like black phosphorus", "edges_against_the_facing_vacuum_eV": {"r2SCAN": {"valence": -5.189, "conduction": -4.121}, "HSE06": {"valence": -5.442, "conduction": -3.887}, "HSE06_with_spin_orbit_shift": {"valence": -5.441, "conduction": -3.887}}, "edges_in_this_cell's_zone": ["0.09 Å⁻¹ from Γ", "Γ"], "gap_eV": 1.554, "least_direct_gap_eV": 1.555, "vacuum_rise_from_far_to_facing_side_eV": 0.0, "before_relaxing": {"symbols": ["P", "P", "P", "P"], "cell": [[3.2956, 0.0, 0.0], [0.0, 4.5368, 0.0], [0.0, 0.0, 16.0972]], "positions": [[0.0, 0.362944, 9.0972], [1.6478, 1.905456, 9.0972], [1.6478, 2.631344, 7.0], [0.0, -0.362944, 7.0]]}, "relaxed": {"symbols": ["P", "P", "P", "P"], "cell": [[3.280529, 0.0, 0.0], [0.0, 4.582374, 0.0], [0.0, 0.0, 16.082284]], "positions": [[0.0, 0.414175, 9.082284], [1.640265, 1.877012, 9.082284], [1.640265, 2.705361, 7.0], [0.0, 4.168199, 7.0]]}}, "second": {"name": "HfNI", "formula": "HfNI", "structure_type": "like β-ZrNCl", "edges_against_the_facing_vacuum_eV": {"r2SCAN": {"valence": -5.295, "conduction": -4.023}, "HSE06": {"valence": -5.589, "conduction": -3.805}, "HSE06_with_spin_orbit_shift": {"valence": -5.179, "conduction": -3.813}}, "edges_in_this_cell's_zone": ["Γ", "K"], "gap_eV": 1.367, "least_direct_gap_eV": 2.448, "vacuum_rise_from_far_to_facing_side_eV": 0.0, "before_relaxing": {"symbols": ["I", "Hf", "N", "N", "Hf", "I"], "cell": [[3.62, 0.0, 0.0], [-1.81, 3.135012, 0.0], [0.0, 0.0, 21.151908]], "positions": [[1.81, 1.045004, 7.0], [0.0, 0.0, 9.275954], [-0.0, 2.090008, 9.725954], [0.0, 0.0, 11.425954], [-0.0, 2.090008, 11.875954], [1.81, 1.045004, 14.151908]]}, "relaxed": {"symbols": ["I", "Hf", "N", "N", "Hf", "I"], "cell": [[3.686929, 0.0, 0.0], [-1.843465, 3.192975, 0.0], [0.0, 0.0, 20.91939]], "positions": [[1.843465, 1.064325, 7.0], [0.0, -0.0, 9.194117], [0.0, 2.12865, 9.592948], [0.0, -0.0, 11.326442], [0.0, 2.12865, 11.725273], [1.843465, 1.064325, 13.91939]]}}, "alignment": "type I, with both carriers lowest in HfNI", "barriers_from_first_into_second_eV": {"electron": -0.052, "hole": -0.136}, "stack": {"principal_strains": [[0.0171, -0.0077], [0.0078, -0.0163]], "spacing_A": 3.644, "rigid_binding_meV_per_A2": 17.04, "rise_of_second_sheet_by_the_dipole_eV": -0.126, "before_relaxing": {"symbols": ["P", "P", "P", "P", "P", "P", "P", "P", "P", "P", "P", "P", "P", "P", "P", "P", "P", "P", "P", "P", "P", "P", "P", "P", "P", "P", "P", "P", "P", "P", "P", "P", "P", "P", "P", "P", "P", "P", "P", "P", "I", "Hf", "N", "N", "Hf", "I", "I", "Hf", "N", "N", "Hf", "I", "I", "Hf", "N", "N", "Hf", "I", "I", "Hf", "N", "N", "Hf", "I", "I", "Hf", "N", "N", "Hf", "I", "I", "Hf", "N", "N", "Hf", "I", "I", "Hf", "N", "N", "Hf", "I", "I", "Hf", "N", "N", "Hf", "I", "I", "Hf", "N", "N", "Hf", "I", "I", "Hf", "N", "N", "Hf", "I", "I", "Hf", "N", "N", "Hf", "I", "I", "Hf", "N", "N", "Hf", "I", "I", "Hf", "N", "N", "Hf", "I"], "cell": [[9.74445, 0.0, 0.0], [-3.844686, 15.570723, 0.0], [0.0, 0.0, 26.547674]], "positions": [[0.824611, 13.872916, 9.082284], [1.601662, 11.818777, 9.082284], [2.375757, 11.537307, 7.0], [4.332762, 12.597314, 7.0], [5.106859, 12.315844, 9.082284], [5.88391, 10.261705, 9.082284], [6.658006, 9.980235, 7.0], [-1.129439, 11.040241, 7.0], [-0.355342, 10.758771, 9.082284], [0.421709, 8.704632, 9.082284], [1.195805, 8.423163, 7.0], [3.15281, 9.483169, 7.0], [3.926906, 9.201699, 9.082284], [4.703957, 7.14756, 9.082284], [5.478053, 6.86609, 7.0], [7.435058, 7.926097, 7.0], [-1.535295, 7.644627, 9.082284], [-0.758244, 5.590488, 9.082284], [0.015852, 5.309018, 7.0], [1.972857, 6.369024, 7.0], [2.746954, 6.087554, 9.082284], [3.524005, 4.033415, 9.082284], [4.298101, 3.751946, 7.0], [6.255106, 4.811952, 7.0], [7.029202, 4.530482, 9.082284], [7.806253, 2.476343, 9.082284], [8.580349, 2.194873, 7.0], [0.792904, 3.25488, 7.0], [1.567001, 2.97341, 9.082284], [2.344052, 0.919271, 9.082284], [3.118148, 0.637801, 7.0], [5.075153, 1.697807, 7.0], [5.84925, 1.416337, 9.082284], [2.781614, 14.932922, 9.082284], [3.55571, 14.651452, 7.0], [9.357401, 0.140735, 7.0], [-3.457638, 15.429988, 9.082284], [-2.680587, 13.375849, 9.082284], [-1.906491, 13.09438, 7.0], [0.050514, 14.154386, 7.0], [5.728707, 6.55799, 19.547674], [7.826151, 6.15874, 17.353557], [6.471474, 4.561743, 16.954726], [7.826151, 6.15874, 15.221232], [6.471474, 4.561743, 14.822401], [5.728707, 6.55799, 12.628284], [5.116797, 2.964746, 19.547674], [7.21424, 2.565496, 17.353557], [5.859563, 0.968499, 16.954726], [7.21424, 2.565496, 15.221232], [5.859563, 0.968499, 14.822401], [5.116797, 2.964746, 12.628284], [3.500409, 12.546729, 19.547674], [5.597853, 12.14748, 17.353557], [4.243175, 10.550483, 16.954726], [5.597853, 12.14748, 15.221232], [4.243175, 10.550483, 14.822401], [3.500409, 12.546729, 12.628284], [2.888498, 8.953485, 19.547674], [4.985942, 8.554236, 17.353557], [3.631265, 6.957239, 16.954726], [4.985942, 8.554236, 15.221232], [3.631265, 6.957239, 14.822401], [2.888498, 8.953485, 12.628284], [2.276587, 5.360242, 19.547674], [4.374031, 4.960992, 17.353557], [3.019354, 3.363995, 16.954726], [4.374031, 4.960992, 15.221232], [3.019354, 3.363995, 14.822401], [2.276587, 5.360242, 12.628284], [1.664676, 1.766998, 19.547674], [3.76212, 1.367748, 17.353557], [-1.437243, 15.341474, 16.954726], [3.76212, 1.367748, 15.221232], [-1.437243, 15.341474, 14.822401], [1.664676, 1.766998, 12.628284], [0.6602, 14.942225, 19.547674], [2.757643, 14.542976, 17.353557], [1.402966, 12.945978, 16.954726], [2.757643, 14.542976, 15.221232], [1.402966, 12.945978, 14.822401], [0.6602, 14.942225, 12.628284], [0.048289, 11.348981, 19.547674], [2.145732, 10.949732, 17.353557], [0.791055, 9.352735, 16.954726], [2.145732, 10.949732, 15.221232], [0.791055, 9.352735, 14.822401], [0.048289, 11.348981, 12.628284], [-0.563622, 7.755738, 19.547674], [1.533822, 7.356488, 17.353557], [0.179144, 5.759491, 16.954726], [1.533822, 7.356488, 15.221232], [0.179144, 5.759491, 14.822401], [-0.563622, 7.755738, 12.628284], [8.568917, 4.162494, 19.547674], [0.921911, 3.763244, 17.353557], [9.311683, 2.166247, 16.954726], [0.921911, 3.763244, 15.221232], [9.311683, 2.166247, 14.822401], [8.568917, 4.162494, 12.628284], [7.957006, 0.56925, 19.547674], [0.31, 0.17, 17.353557], [4.855086, 14.143726, 16.954726], [0.31, 0.17, 15.221232], [4.855086, 14.143726, 14.822401], [7.957006, 0.56925, 12.628284], [-2.791921, 13.744477, 19.547674], [-0.694477, 13.345228, 17.353557], [-2.049154, 11.74823, 16.954726], [-0.694477, 13.345228, 15.221232], [-2.049154, 11.74823, 14.822401], [-2.791921, 13.744477, 12.628284], [6.340618, 10.151233, 19.547674], [-1.306388, 9.751984, 17.353557], [7.083385, 8.154987, 16.954726], [-1.306388, 9.751984, 15.221232], [7.083385, 8.154987, 14.822401], [6.340618, 10.151233, 12.628284]]}, "relaxed": {"symbols": ["P", "P", "P", "P", "P", "P", "P", "P", "P", "P", "P", "P", "P", "P", "P", "P", "P", "P", "P", "P", "P", "P", "P", "P", "P", "P", "P", "P", "P", "P", "P", "P", "P", "P", "P", "P", "P", "P", "P", "P", "I", "Hf", "N", "N", "Hf", "I", "I", "Hf", "N", "N", "Hf", "I", "I", "Hf", "N", "N", "Hf", "I", "I", "Hf", "N", "N", "Hf", "I", "I", "Hf", "N", "N", "Hf", "I", "I", "Hf", "N", "N", "Hf", "I", "I", "Hf", "N", "N", "Hf", "I", "I", "Hf", "N", "N", "Hf", "I", "I", "Hf", "N", "N", "Hf", "I", "I", "Hf", "N", "N", "Hf", "I", "I", "Hf", "N", "N", "Hf", "I", "I", "Hf", "N", "N", "Hf", "I", "I", "Hf", "N", "N", "Hf", "I"], "cell": [[9.74445, 0.0, 0.0], [-3.844686, 15.570723, 0.0], [0.0, 0.0, 26.677864]], "positions": [[0.823009, 13.876901, 9.094453], [1.601663, 11.806957, 9.098837], [2.376771, 11.545867, 7.011322], [4.329764, 12.588871, 7.012564], [5.109369, 12.322754, 9.096703], [5.886447, 10.252191, 9.082385], [6.661392, 9.988173, 7.0], [-1.129568, 11.032174, 7.003601], [-0.359773, 10.766087, 9.09019], [0.422536, 8.696788, 9.099029], [1.196035, 8.431127, 7.010403], [3.149389, 9.475918, 7.006725], [3.928481, 9.21369, 9.089446], [4.703817, 7.14214, 9.091166], [5.481415, 6.875268, 7.008005], [7.434524, 7.918005, 7.00758], [-1.540724, 7.655416, 9.095824], [-0.757415, 5.585069, 9.100976], [0.016213, 5.317396, 7.012285], [1.971907, 6.361005, 7.006247], [2.747362, 6.101681, 9.090387], [3.523487, 4.027156, 9.100013], [4.300359, 3.760855, 7.013334], [6.253971, 4.804199, 7.013992], [7.026837, 4.54011, 9.103018], [7.806564, 2.467418, 9.102538], [8.581171, 2.202483, 7.014612], [0.792308, 3.246741, 7.010738], [1.565678, 2.985047, 9.09846], [2.346832, 0.908513, 9.098523], [3.118453, 0.645621, 7.010133], [5.072724, 1.69052, 7.014536], [5.848619, 1.42254, 9.102348], [2.781671, 14.92086, 9.10083], [3.556855, 14.659669, 7.013346], [9.355443, 0.131825, 7.014517], [-3.456895, 15.436781, 9.101284], [-2.676413, 13.363495, 9.087094], [-1.906192, 13.102428, 7.002527], [0.049285, 14.145876, 7.007617], [5.728088, 6.55783, 19.677743], [7.826038, 6.157904, 17.480552], [6.461273, 4.552904, 17.07709], [7.837439, 6.167052, 15.341655], [6.470794, 4.561806, 14.937521], [5.734173, 6.555717, 12.738993], [5.116111, 2.96433, 19.677864], [7.213633, 2.565581, 17.480222], [5.849582, 0.959236, 17.076449], [7.223682, 2.575667, 15.341514], [5.859815, 0.96914, 14.936725], [5.118255, 2.966486, 12.73586], [3.499802, 12.545974, 19.677566], [5.597181, 12.147744, 17.480466], [4.234313, 10.540789, 17.077018], [5.60784, 12.156954, 15.341683], [4.243471, 10.550686, 14.938647], [3.498663, 12.548015, 12.735572], [2.887746, 8.953248, 19.677568], [4.986027, 8.554041, 17.480563], [3.621695, 6.947968, 17.077321], [4.99585, 8.563529, 15.341627], [3.631899, 6.957398, 14.938871], [2.884218, 8.952101, 12.738852], [2.275832, 5.359849, 19.677709], [4.374043, 4.961054, 17.480537], [3.009349, 3.354477, 17.077321], [4.383663, 4.970628, 15.341921], [3.020257, 3.364534, 14.939275], [2.274475, 5.356475, 12.741522], [1.664091, 1.766406, 19.67765], [3.762521, 1.367671, 17.480273], [-1.447118, 15.332282, 17.07732], [3.772285, 1.377179, 15.34136], [-1.437052, 15.342275, 14.94094], [1.662648, 1.766514, 12.744668], [0.659227, 14.941351, 19.677713], [2.757271, 14.543343, 17.480111], [1.392611, 12.936751, 17.076869], [2.767576, 14.552704, 15.34148], [1.404378, 12.946775, 14.938406], [0.659948, 14.948362, 12.738992], [0.047629, 11.348539, 19.677243], [2.14598, 10.949936, 17.480442], [0.781142, 9.342989, 17.077172], [2.156877, 10.959364, 15.342281], [0.792534, 9.35284, 14.940874], [0.049958, 11.35356, 12.744323], [-0.564095, 7.755278, 19.677504], [1.534072, 7.35609, 17.480712], [0.169827, 5.750094, 17.077858], [1.5443, 7.365117, 15.341938], [0.179211, 5.75878, 14.941046], [-0.561575, 7.755003, 12.74461], [8.568271, 4.162185, 19.677575], [0.921921, 3.762431, 17.480323], [-0.443325, 2.15657, 17.077465], [0.931431, 3.771959, 15.341476], [-0.434481, 2.16605, 14.939204], [8.571311, 4.160947, 12.738612], [7.956504, 0.568758, 19.677727], [0.309261, 0.169872, 17.480208], [4.844267, 14.134328, 17.076912], [0.319528, 0.17971, 15.341788], [4.854061, 14.143967, 14.93805], [7.959245, 0.570077, 12.734805], [-2.792616, 13.743948, 19.677471], [-0.694193, 13.345165, 17.48017], [-2.058977, 11.738292, 17.077641], [-0.683871, 13.354702, 15.340789], [-2.049569, 11.748093, 14.941493], [-2.793773, 13.747141, 12.746823], [6.340048, 10.150726, 19.677503], [-1.306387, 9.751505, 17.480391], [7.074038, 8.145101, 17.076824], [-1.295393, 9.761562, 15.340973], [7.083075, 8.15412, 14.93983], [6.344145, 10.150834, 12.744198]]}}, "notes_on_the_results": {"warnings": ["One barrier is too near zero for this method to settle the type of alignment."]}, "run_times": ["r²SCAN+rVV10 relaxation of a free sheet in VASP, on 10×7 k-points (4 atoms): 327 s on 16 vCPUs (Intel Xeon).", "r²SCAN and HSE06 bands of a free sheet in VASP, on 14×10 k-points (4 atoms): 232 s on 16 vCPUs (AMD EPYC).", "r²SCAN bands of a free sheet with spin–orbit coupling in VASP, on 42×30 k-points (4 atoms): 852 s on 16 vCPUs (AMD EPYC).", "r²SCAN+rVV10 relaxation of a free sheet in VASP, on 9×9 k-points (6 atoms): 476 s on 16 vCPUs (Intel Xeon).", "r²SCAN and HSE06 bands of a free sheet in VASP, on 12×12 k-points (6 atoms): 1,284 s on 16 vCPUs (AMD EPYC).", "r²SCAN bands of a free sheet with spin–orbit coupling in VASP, on 24×24 k-points (6 atoms): 400 s on 16 vCPUs (AMD EPYC).", "r²SCAN+rVV10 search for the stack's spacing in VASP, on 3×2 k-points (118 atoms): 4,263 s on 60 vCPUs (AMD EPYC).", "r²SCAN+rVV10 relaxation of the stack in VASP, on 3×2 k-points (118 atoms): 3,133 s on 60 vCPUs (AMD EPYC).", "r²SCAN+rVV10 energy and dipole of the stack in VASP, on 3×2 k-points (118 atoms): 2,562 s on 60 vCPUs (AMD EPYC).", "r²SCAN+rVV10 energy and dipole of the stack's lower sheet in VASP, on 3×2 k-points (40 atoms): 274 s on 60 vCPUs (AMD EPYC).", "r²SCAN+rVV10 energy and dipole of the stack's upper sheet in VASP, on 3×2 k-points (78 atoms): 1,141 s on 60 vCPUs (AMD EPYC)."]}